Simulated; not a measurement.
{"formula": "YMoSi", "space_group": "Pnma", "property": "relaxed structure and formation energy", "method": {"name": "r²SCAN", "program": "dft", "known_error": "On alloys and other crystals with few anions or none in our tests, it missed measured formation enthalpies by 0.05 eV per atom and volumes by 1.5% on average. Its competing phases and elements may have used any of our builds. Put on one zero, their energies agreed within 0.13 meV per atom in nine of ten, but about one magnetic run in fifty ended in another state."}, "notes": ["A learned potential took the relaxation's first steps, and DFT finished it. No distortion of lower symmetry was looked for, except any that an order of spins or orbitals brings, so the crystal may be unstable against one.", "The hull is built from a list of measured and predicted phases of these elements, in the same method. Most of those were relaxed by a learned potential and then loosely by DFT, which in a few left the potential's cell as it was.", "In our tests the cohesive energies of 22 transition metals missed by 0.4 eV per atom on average, and a compound carries its elements' errors in proportion.", "The states at the Fermi level are averaged over about 0.1 eV.", "The formation energy is relative to hcp Y (ferromagnetic in r²SCAN, unlike the real metal; the moments lower that metal by about 40 meV per Y atom), bcc Mo and diamond Si.", "Our list of phases has no other structure of this formula, so none was compared."], "values": {"formation_energy_eV_per_atom": -0.555, "energy_above_hull_meV_per_atom": 45, "cohesive_energy_eV_per_atom": 5.36, "band_gap_eV": 0.0, "states_at_fermi_level_per_eV_per_atom": 0.52, "unenhanced_sommerfeld_coefficient_mJ_per_K2_per_mol_of_atoms": 1.24, "density_g_per_cm3": 6.15, "volume_Å3_per_atom": 19.15, "magnetic_order": "none", "dimensions_of_bonding": 3, "is_polar": false, "nearest_neighbours_Å": {"Mo–Si": 2.58, "Y–Si": 2.88}, "neighbours": {"Y": "5 Si (2 at 2.88, 2 at 2.92 and 1 at 3.02 Å), 5 Mo (2 at 3.24, 2 at 3.25 and 1 at 3.32 Å) and 2 Y at 3.44 Å", "Mo": "4 Si (2 at 2.58, 1 at 2.67 and 1 at 2.87 Å), 2 Mo at 2.69 Å and 5 Y (2 at 3.24, 2 at 3.25 and 1 at 3.32 Å)", "Si": "4 Mo (2 at 2.58, 1 at 2.67 and 1 at 2.87 Å) and 5 Y (2 at 2.88, 2 at 2.92 and 1 at 3.02 Å)"}, "shortest_distances_of_other_pairs_Å": {"Si–Si": 3.72}, "lowest_mixture_of_other_formulas": [{"formula": "YSi", "space_group": "Cmcm", "share_of_atoms": 0.667, "formation_energy_eV_per_atom": -0.9, "structure_is_from": "the Materials Project"}, {"formula": "Mo", "share_of_atoms": 0.333}], "energy_above_that_mixture_meV_per_atom": 45}, "structure": {"cell": {"a": 7.281, "b": 3.718, "c": 8.49}, "sites": [["Y", "4c", 0.0428, 0.25, 0.1663], ["Mo", "4c", 0.1185, 0.25, 0.5521], ["Si", "4c", 0.2648, 0.25, 0.8665]], "relaxed_in": "r²SCAN", "before_relaxation": {"source": "a calculated one from the Alexandria database", "space_group": "Pnma", "cell": {"a": 7.279, "b": 3.725, "c": 8.491}, "sites": [["Y", "4c", 0.0423, 0.25, 0.1662], ["Mo", "4c", 0.1199, 0.25, 0.553], ["Si", "4c", 0.2644, 0.25, 0.8657]]}}, "notes_on_the_results": {"notes": ["No lower state came from starting with parallel or opposed spins."]}, "run_times": {"relaxation_and_ground_state": ["The learned potential PET-MAD, first guess at the structure, which DFT may not use (12 atoms): 12 s on 4 vCPUs (AMD EPYC).", "r²SCAN single point, 8 runs (12 atoms): from 9 s (160 k-points, light settings) to 34 s (160 k-points, spin-polarised, light settings) on 4 vCPUs (AMD EPYC), summing to 2.6 min.", "r²SCAN single point, 4 runs: from 9 s (12 atoms, 396 k-points) to 30 s (24 atoms, 96 k-points, spin-polarised, light settings) on 16 vCPUs (AMD EPYC), summing to 71 s.", "r²SCAN relaxation (12 atoms, 168 k-points, 6 steps): 11 s on 16 vCPUs (AMD EPYC).", "r²SCAN single point with band energies (12 atoms, 192 k-points, bands at 198 k-points): 11 s on 16 vCPUs (AMD EPYC).", "Together these used 36 vCPU-minutes."]}}